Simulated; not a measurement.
{"formula": "Cs2TlMn2Cl7", "space_group": "I4/mmm", "property": "relaxed structure and formation energy", "method": {"name": "r²SCAN+U+rVV10 (U = 1.7 eV on Mn)", "program": "our DFT code", "known_error": "On oxides and halides with a U in our tests, it missed measured formation enthalpies by 0.03 eV per atom and volumes by 2% on average. Its competing phases and elements may have used any of our builds. Put on one zero, their energies agreed within 0.13 meV per atom in nine of ten, but about one magnetic run in fifty ended in another state."}, "notes": ["A learned potential took the relaxation's first steps, and DFT finished it. No distortion of lower symmetry was looked for, except any that an order of spins or orbitals brings, so the crystal may be unstable against one.", "The values with spin–orbit coupling rest on a further run, with no atom moved and the spins started along c. All the others leave it out. In our tests on six compounds, our DFT code and VASP differed by 0.01 eV per atom on average in the coupling's effect on the formation energy.", "The hull is built from a list of measured and predicted phases of these elements, in the same method. Most of those were relaxed by a learned potential and then loosely by DFT, which in a few left the potential's cell as it was.", "The energies of the metals with a U, and of O₂, F₂ and Cl₂, each have a shift that is fitted to measured formation enthalpies.", "A label such as Cl1 counts that element's sites, in the structure's order.", "The formation energy is relative to bcc Cs, hcp Tl, Mn's fitted energy and Cl₂'s fitted energy.", "Our list of phases has no other structure of this formula, so none was compared.", "Its gap is called direct or indirect in the zone of the magnetic cell, which is twice as large as the crystal's primitive cell and folds its bands.", "In our tests on five chlorides and bromides, the gap in r²SCAN with a U was up to 1.5 eV too narrow.", "With spin–orbit coupling a gap in r²SCAN+U+rVV10 is usually too narrow, so it needn't be nearer the real one than the gap without.", "r²SCAN+U+rVV10 can choose the wrong magnetic order, or give one to a crystal that really has none."], "structure": {"cell": {"a": 5.053, "c": 26.654}, "sites": [["Cs", "4e", 0, 0, 0.1816], ["Tl", "2a", 0, 0, 0], ["Mn", "4e", 0, 0, 0.4056], ["Cl", "2b", 0, 0, 0.5], ["Cl", "4e", 0, 0, 0.3115], ["Cl", "8g", 0, 0.5, 0.0902]], "relaxed_in": "r²SCAN+U+rVV10 (U = 1.7 eV on Mn)", "before_relaxation": {"source": "a calculated one from the Alexandria database", "space_group": "I4/mmm", "cell": {"a": 5.142, "c": 27.067}, "sites": [["Cs", "4e", 0, 0, 0.1813], ["Tl", "2a", 0, 0, 0], ["Mn", "4e", 0, 0, 0.4059], ["Cl", "2b", 0, 0, 0.5], ["Cl", "4e", 0, 0, 0.3135], ["Cl", "8g", 0, 0.5, 0.0905]]}}, "values": {"formation_energy_eV_per_atom": -1.821, "energy_above_hull_meV_per_atom": 24, "band_gap_eV": 4.7, "gap_is_direct": false, "least_direct_gap_eV": 4.73, "density_g_per_cm3": 4.04, "volume_Å3_per_atom": 28.35, "magnetic_order": "antiferromagnetic", "kind_of_order_is_decided_in_this_method": true, "net_moment_μB_per_formula_unit": 0.0, "formation_energy_with_spin_orbit_eV_per_atom": -1.804, "band_gap_with_spin_orbit_eV": 4.33, "dimensions_of_bonding": 3, "is_polar": false, "nearest_neighbours_Å": {"Mn–Cl": 2.51, "Cs–Cl": 3.46, "Tl–Cl": 3.49}, "neighbours": {"Cs": "9 Cl (1 at 3.46, 4 at 3.51 and 4 at 3.58 Å)", "Tl": "12 Cl (8 at 3.49 and 4 at 3.57 Å) [TlCl₁₂ cuboctahedron]", "Mn": "6 Cl (1 at 2.51, 1 at 2.52 and 4 at 2.53 Å) [MnCl₆ octahedron]", "Cl1": "2 Mn at 2.52 Å (180° apart) and 4 Tl at 3.57 Å", "Cl2": "1 Mn at 2.51 Å and 5 Cs (1 at 3.46 and 4 at 3.58 Å)", "Cl3": "2 Mn at 2.53 Å (175° apart), 2 Tl at 3.49 Å and 2 Cs at 3.51 Å"}, "lowest_mixture_of_other_formulas": [{"formula": "CsMnCl3", "space_group": "R-3m", "share_of_atoms": 0.833, "formation_energy_eV_per_atom": -1.982, "structure_is_from": "the Materials Project"}, {"formula": "TlCl", "space_group": "Pm-3m", "share_of_atoms": 0.167, "formation_energy_eV_per_atom": -1.158, "structure_is_from": "the Materials Project"}], "energy_above_that_mixture_meV_per_atom": 24}, "notes_on_the_results": {"notes": ["Through its 12 Cl, Tl shares faces with 4 Tl and 8 Mn, and corners with 4 Tl. Through its 6 Cl, Mn shares faces with 4 Tl, and corners with 5 Mn (Mn–Cl–Mn 175 to 180°). That count leaves out Cs.", "Occupations of the d shells' natural orbitals, out of 1 for each spin, with U = 1.7 eV on Mn: Mn, majority 1.00 × 3, 0.99 × 2 and minority 0.10 × 2, 0.03 × 3."]}, "run_times": {"relaxation_and_ground_state": ["The learned potential PET-OMat, first guess at the structure, which DFT may not use (12 atoms): 7 s on 4 vCPUs (AMD EPYC).", "Our DFT code, r²SCAN+U+rVV10 single point, 7 runs (spin-polarised): from 9 s (12 atoms, 25 k-points, light settings) to 43 s (24 atoms, 16 k-points, light settings) on 4 vCPUs (Intel Xeon), summing to 2.3 min.", "Our DFT code, r²SCAN+U+rVV10 single point, 4 runs (24 atoms, spin-polarised, light settings): from 5 s (16 k-points) to 20 s (32 k-points) on 16 vCPUs, summing to 41 s.", "Our DFT code, r²SCAN+U+rVV10 relaxation, 3 runs (spin-polarised): from 12 s (12 atoms, 25 k-points, 6 steps) to 45 s (24 atoms, 64 k-points, 4 steps) on 16 vCPUs (Intel Xeon), summing to 70 s.", "Our DFT code, r²SCAN+U+rVV10 single point with band energies, 3 runs (24 atoms, spin-polarised): from 10 s (15 k-points, bands at 12 k-points) to 30 s (64 k-points, bands at 34 k-points) on 16 vCPUs (AMD EPYC), summing to 59 s.", "Our DFT code, r²SCAN+U+rVV10+SOC single point with band energies, 2 runs (24 atoms, 15 k-points): 63 s (with a search for the band edges over many further k-points) and 69 s (bands at 12 k-points) on 16 vCPUs (Intel Xeon).", "Together these used 90 vCPU-minutes."]}}